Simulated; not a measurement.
{"formula": "Ni6ZnGe", "space_group": "P-6m2", "property": "plasma frequency and Fermi velocity", "method": {"name": "r²SCAN", "program": "The DFT code and BoltzTraP2 26.3.1", "known_error": "In our tests on 28 metals, its plasma frequencies missed the measured ones by 13% in the median and were mostly too high, most of all in the magnets Fe and FeSn, at 1.7 and 2.6 times the measured."}, "notes": ["BoltzTraP2 interpolated the bands from 1350 irreducible k-points. The sums over the Fermi surface are at 300 K, without spin–orbit coupling, averaged over magnetic domains. The plasma frequency is Drude's, unscreened. All electrons are taken to have one mean free path λ, which isn't calculated. Correlations that make electrons heavier are left out.", "These are the figures of the magnetic order that is given, and can change much with that order."], "caution": "The crystal's structure or ground state is in some doubt; see the notes after the results.", "values": {"plasma_frequency_eV": 2.54, "rms_fermi_velocity_1e5_m_per_s": 1.98, "resistivity_times_mean_free_path_1e-16_ohm_m2": 16.9, "lowest_plasma_frequency_eV": 1.97, "highest_plasma_frequency_eV": 3.39, "resistivity_times_mean_free_path_along_best_axis_1e-16_ohm_m2": 10.1, "resistivity_times_mean_free_path_along_worst_axis_1e-16_ohm_m2": 25.4}, "structure": {"cell": {"a": 5.026, "c": 4.034}, "sites": [["Ni", "3j", 0.5023, 0.4977, 0], ["Ni", "3k", 0.8315, 0.1685, 0.5], ["Zn", "1a", 0, 0, 0], ["Ge", "1d", "1/3", "2/3", 0.5]], "relaxed_in": "r²SCAN", "starting_structure": "a calculated one from the Alexandria database"}, "ground_state": {"method": "r²SCAN", "program": "dft", "energy_above_hull_meV_per_atom": 22, "magnetic_order": "antiferromagnetic", "kind_of_order_is_decided_in_this_method": false}, "notes_on_the_results": {"notes": ["The plasma frequency is 1.97 eV in the ab plane and 3.39 along c, with a root mean square of 2.54. On their own k-mesh, these sums have 0.69 states per eV and atom at the Fermi level.", "The resistivity times λ is 25.4 × 10⁻¹⁶ Ω m² in the ab plane and 10.1 along c, with a harmonic mean of 16.9.", "The remaining notes are on the crystal's structure and ground state.", "The magnetic order is undecided, since the lowest states are too close to rank with confidence. DFT often gives a metal weak moments that the real one lacks, so this one's may not be real.", "In its magnetic order, a distortion strains the crystal by up to 0.3%, which is averaged out in the structure that is given."]}, "run_times": {"this_property": ["r²SCAN single point with band energies, 12 runs (16 atoms, 600 k-points, spin-polarised): from 54 s (bands at 90 k-points) to 2.2 min (bands at 320 k-points) on 16 vCPUs (AMD EPYC), summing to 19 min.", "BoltzTraP2, band interpolation and Boltzmann transport, 4 runs (16 atoms, 26 bands): from 6 s (90 irreducible k-points) to 18 s (1,350 irreducible k-points) on 4 vCPUs (AMD EPYC), summing to 40 s.", "Together these used 5.1 vCPU-hours."]}}